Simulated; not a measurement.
{"formula": "Nb3S4", "space_group": "C2/m", "property": "band gap", "method": {"name": "HSE06, without phonons or spin–orbit coupling", "program": "dft", "known_error": "In our one test on a magnet of a 4d or 5d metal HSE06's gap was about 2 eV wider than the measured one, and in 44 magnetic insulators of 3d metals it missed by 0.7 eV on average."}, "notes": ["Whether the gap is direct is judged in the zone of the magnetic cell, which is twice as large as the crystal's primitive cell and folds its bands.", "The remaining notes are on the crystal's structure and ground state.", "r²SCAN can give a metal moments that are too large, or that the real one lacks, and can choose the wrong order."], "caution": "Some of these results are doubtful; see the notes after them.", "values": {"band_gap_eV": 0.06, "gap_type": "indirect", "least_direct_gap_eV": 0.14}, "measured": ["Measured on Nb3S4 (P63/m): band gap 0 eV (a metal, no gap)."], "structure": {"cell": {"a": 13.53, "b": 3.369, "c": 6.075, "beta": 114.4}, "sites": [["Nb", "2a", 0, 0, 0], ["Nb", "4i", 0.2585, 0, 0.3182], ["S", "4i", 0.1081, 0, 0.4479], ["S", "4i", 0.3608, 0, 0.0201]], "relaxed_in": "r²SCAN", "starting_structure": "a calculated one from the Alexandria database"}, "ground_state": {"method": "r²SCAN", "program": "dft", "energy_above_hull_meV_per_atom": 52, "band_gap_eV": 0.0, "magnetic_order": "antiferromagnetic"}, "notes_on_the_results": {"notes": ["HSE06 can hold up moments and open a false gap in a compound of a 4d or 5d metal that is really a metal, as many ruthenates and molybdates are.", "The remaining notes are on the crystal's structure and ground state.", "The crystal lies 52 meV per atom above another structure of this formula, one from the Materials Project in space group P6_3/m.", "The ground state's bands, in r²SCAN, touch or overlap only slightly, and that functional can close a real gap."]}, "run_times": {"this_property": ["HSE06 single point with band energies, 7 runs (14 atoms, 4×4×4 k-mesh, spin-polarised): from 54 s (bands at 7 k-points) to 88 s (bands at 8 k-points) on 16 vCPUs (AMD EPYC), summing to 7.7 min.", "PBEsol+U single point, 4 runs (14 atoms, 18 k-points, spin-polarised): 9 to 14 s each on 4 vCPUs (AMD EPYC), summing to 43 s.", "PBEsol+U search for the lowest filling of the orbitals (14 atoms, 18 k-points, spin-polarised, light settings): 4.4 min on 4 vCPUs (AMD EPYC).", "PBEsol+U single point (14 atoms, 18 k-points, spin-polarised): 48 s on 4 vCPUs (AMD EPYC).", "PBEsol+U single point (14 atoms, 18 k-points, spin-polarised): 36 s on 16 vCPUs (AMD EPYC).", "Together these used 2.6 vCPU-hours."]}}